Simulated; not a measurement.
{"formula": "Rh5Ga4Sn", "space_group": "P4/mmm", "property": "Mössbauer parameters", "of": {"nucleus": "119Sn"}, "method": {"name": "r²SCAN", "program": "dft", "known_error": "In our tests its isomer shifts missed 27 measured ones by 0.12 mm/s on average, and its splittings were typically a quarter off, and too large for tin(II)."}, "notes": ["The parameters are for atoms at rest. Velocities are for the γ ray of 23.87 keV. The splitting has the sign of eQVzz, for the excited level's tabulated quadrupole moment Q of −132 mb (Stone, IAEA, INDC(NDS)-0833, 2021).", "The isomer shift is against CaSnO₃ or SnO₂, from the density at the nucleus by a straight line that is fitted to the measured shifts of 27 sites. How well it ranks similar crystals hasn't been tested.", "Spin–orbit coupling is left out, which can move the gradients at and beside Sn. In our tests it moved some heavy elements' by next to nothing, and Bi's in Bi₂Se₃ by over half."], "structure": {"cell": {"a": 2.997, "c": 15.841}, "sites": [["Rh", "1a", 0, 0, 0], ["Rh", "2g", 0, 0, 0.1893], ["Rh", "2g", 0, 0, 0.3815], ["Ga", "2h", 0.5, 0.5, 0.0955], ["Ga", "2h", 0.5, 0.5, 0.2873], ["Sn", "1d", 0.5, 0.5, 0.5]], "relaxed_in": "r²SCAN", "starting_structure": "a calculated one from the Alexandria database"}, "values": {"sites": {"Sn": {"isomer_shift_mm_per_s": 1.59, "quadrupole_splitting_mm_per_s": 0.95, "Vzz_1e21_V_per_m2": -11.4, "asymmetry": 0, "Vzz_axis": "along c"}}}, "ground_state": {"method": "r²SCAN", "program": "dft", "energy_above_hull_meV_per_atom": 44, "magnetic_order": "none"}, "notes_on_the_results": {"notes": ["By Löwdin's projections, Sn's valence shell holds 1.26 s and 2.58 p electrons, of which the p orbital along the axis of Vzz holds 0.95 electrons, and the two across it 0.81 each on average. These counts move charge from anions to cations, so they compare only between sites with like neighbours, and to about 0.03 electron. In our tests an imbalance of under 0.2 electron followed the gradient poorly. In a few test crystals an s electron was worth about +3.6 mm/s of shift, and a p electron −0.4."]}, "run_times": {"this_property": ["r²SCAN single point with electric field gradients (10 atoms, 2,888 k-points): 17 s on 16 vCPUs (AMD EPYC).", "r²SCAN single point with electric field gradients (10 atoms, 1,350 k-points): 42 s on 4 vCPUs (AMD EPYC).", "r²SCAN single point (10 atoms, 676 k-points): 33 s on 4 vCPUs (AMD EPYC).", "Together these used 9.5 vCPU-minutes."]}}